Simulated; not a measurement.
{"formula": "Y2Bi2O7", "space_group": "P2_1", "property": "relaxed structure and formation energy", "method": {"name": "r²SCAN", "program": "dft", "known_error": "On oxides and halides in our tests, it missed measured formation enthalpies by 0.07 eV per atom and volumes by 1% on average. Its competing phases and elements may have used any of our builds. Put on one zero, their energies agreed within 0.13 meV per atom in nine of ten, but about one magnetic run in fifty ended in another state."}, "notes": ["The values with spin–orbit coupling rest on a further run, with no atom moved. All the others leave it out. In our tests on four compounds of Pb, formation energies lay 0.12 eV per atom below measured enthalpies on average without the coupling, and 0.03 below with it.", "The hull is built from a list of measured and predicted phases of these elements, in the same method. Most of those were relaxed by a learned potential and then loosely by DFT, which in a few left the potential's cell as it was.", "In our tests the cohesive energies of 22 transition metals missed by 0.4 eV per atom on average, and a compound carries its elements' errors in proportion.", "Without spin–orbit coupling, which lowers free atoms of Tl, Pb, Bi and Po, the cohesive energy is too high.", "A label such as Y1 counts that element's sites, in the structure's order.", "The formation energy is relative to hcp Y (ferromagnetic in r²SCAN, unlike the real metal; the moments lower that metal by about 40 meV per Y atom), rhombohedral Bi and O₂ molecules.", "The relaxed crystal is itself among the listed phases, one from the Materials Project."], "caution": "Some of these results are doubtful; see the notes after them.", "values": {"formation_energy_eV_per_atom": -2.282, "energy_above_hull_meV_per_atom": 115, "cohesive_energy_eV_per_atom": 5.25, "band_gap_eV": 0.23, "gap_is_direct": true, "least_direct_gap_eV": 0.23, "density_g_per_cm3": 7.44, "volume_Å3_per_atom": 14.37, "magnetic_order": "none", "formation_energy_with_spin_orbit_eV_per_atom": -2.196, "band_gap_with_spin_orbit_eV": 0.25, "least_direct_gap_with_spin_orbit_eV": 0.25, "dimensions_of_bonding": 3, "is_polar": true, "nearest_neighbours_Å": {"Bi–O": 2.05, "Y–O": 2.16}, "neighbours": {"Y1": "6 O at 2.25 to 2.56 Å [distorted YO₆ trigonal prism; 1 more O at 3.18 Å]", "Y2": "7 O at 2.20 to 2.56 Å", "Y3 and Y4": "8 O at 2.16 to 2.89 Å", "Bi1": "6 O at 2.19 to 2.39 Å [BiO₆ octahedron, angles 75 to 105°]", "Bi2 and Bi3": "6 O at 2.05 to 2.27 Å [BiO₆ octahedron, uneven bonds, angles 77 to 109°]", "Bi4": "6 O (5 at 2.16 to 2.47 and 1 at 2.89 Å) [1 more O at 3.08 Å]", "O1": "2 Bi at 2.05 and 2.36 Å and 2 Y at 2.41 and 2.89 Å", "O2": "1 Bi at 2.12 Å and 3 Y (1 at 2.27, 1 at 2.37 and 1 at 2.78 Å)", "O3 and O14": "2 Y at 2.28 to 2.50 Å and 2 Bi at 2.11 to 2.33 Å", "O4 and O7": "2 Bi at 2.12 to 2.19 Å and 1 Y at 2.20 to 2.28 Å", "O5 and O11": "2 Bi (1 at 2.07 to 2.10 and 1 at 2.32 to 2.45 Å) and 2 Y at 2.27 to 2.68 Å", "O6": "1 Bi at 2.14 Å and 3 Y (1 at 2.28, 1 at 2.42 and 1 at 2.56 Å)", "O8": "2 Y at 2.16 and 2.22 Å and 2 Bi at 2.39 and 2.47 Å", "O9": "2 Bi at 2.27 Å and 2 Y at 2.38 and 2.58 Å", "O10 and O12": "1 Bi at 2.06 to 2.08 Å and 2 Y at 2.25 to 2.57 Å", "O13": "2 Bi at 2.25 and 2.89 Å and 3 Y (1 at 2.28, 1 at 2.40 and 1 at 2.56 Å)"}, "shortest_distances_of_other_pairs_Å": {"Y–Bi": 3.31, "Y–Y": 3.67, "Bi–Bi": 3.75}, "lowest_mixture_of_other_formulas": [{"formula": "Y3BiO7", "space_group": "P-1", "share_of_atoms": 0.667, "formation_energy_eV_per_atom": -2.997, "structure_is_by_analogy": true}, {"formula": "Bi4O7", "space_group": "P-1", "share_of_atoms": 0.333, "formation_energy_eV_per_atom": -1.197, "structure_is_from": "the Materials Project"}], "energy_above_that_mixture_meV_per_atom": 115}, "structure": {"cell": {"a": 8.071, "b": 5.749, "c": 13.854, "beta": 100.48}, "sites": [["Y", "2a", 0.1189, 0, 0.0587], ["Y", "2a", 0.2706, 0.4614, 0.4364], ["Y", "2a", 0.2958, 0.9297, 0.6322], ["Y", "2a", 0.3572, 0.4831, 0.8873], ["Bi", "2a", 0.0244, 0.4445, 0.6156], ["Bi", "2a", 0.0728, 0.9506, 0.817], ["Bi", "2a", 0.4112, 0.4809, 0.1663], ["Bi", "2a", 0.447, 0.9659, 0.3505], ["O", "2a", 0.0232, 0.5744, 0.3208], ["O", "2a", 0.0754, 0.233, 0.9154], ["O", "2a", 0.1074, 0.7311, 0.5199], ["O", "2a", 0.165, 0.3385, 0.1456], ["O", "2a", 0.1515, 0.6588, 0.7506], ["O", "2a", 0.1522, 0.7331, 0.9421], ["O", "2a", 0.2096, 0.1199, 0.3678], ["O", "2a", 0.2795, 0.2843, 0.5799], ["O", "2a", 0.3208, 0.1208, 0.8026], ["O", "2a", 0.359, 0.8257, 0.1323], ["O", "2a", 0.4163, 0.5482, 0.3157], ["O", "2a", 0.4389, 0.3067, 0.039], ["O", "2a", 0.451, 0.7349, 0.5362], ["O", "2a", 0.4652, 0.6864, 0.7638]], "relaxed_in": "r²SCAN", "before_relaxation": {"source": "a calculated one from the Materials Project", "space_group": "P2_1", "cell": {"a": 8.235, "b": 5.762, "c": 14.021, "beta": 99.3}, "sites": [["Y", "2a", 0.1336, 0, 0.0574], ["Y", "2a", 0.2478, 0.4667, 0.4321], ["Y", "2a", 0.2939, 0.9297, 0.6316], ["Y", "2a", 0.3638, 0.4759, 0.8882], ["Bi", "2a", 0.0234, 0.4509, 0.6176], ["Bi", "2a", 0.0784, 0.9517, 0.8177], ["Bi", "2a", 0.4071, 0.4693, 0.1692], ["Bi", "2a", 0.4588, 0.9529, 0.3688], ["O", "2a", 0.0109, 0.5753, 0.3243], ["O", "2a", 0.0675, 0.2381, 0.917], ["O", "2a", 0.098, 0.7395, 0.5221], ["O", "2a", 0.1604, 0.3257, 0.1529], ["O", "2a", 0.1611, 0.6575, 0.745], ["O", "2a", 0.1676, 0.7375, 0.94], ["O", "2a", 0.2166, 0.1138, 0.3708], ["O", "2a", 0.2703, 0.2903, 0.5779], ["O", "2a", 0.3239, 0.1197, 0.8017], ["O", "2a", 0.3637, 0.8173, 0.1274], ["O", "2a", 0.4141, 0.56, 0.322], ["O", "2a", 0.4211, 0.2762, 0.039], ["O", "2a", 0.4334, 0.7477, 0.5223], ["O", "2a", 0.4673, 0.6797, 0.7588]]}}, "notes_on_the_results": {"notes": ["DFT reaches this structure both by itself and after a learned potential has taken the relaxation's first steps. No distortion of lower symmetry was looked for, except any that an order of spins or orbitals brings, so the crystal may be unstable against one.", "With a gap as narrow as this crystal's, r²SCAN can put the wrong valley lowest, as it does in Ge.", "Through its 6 to 8 O, each Y shares faces with 0 to 2 Bi, edges with 2 to 3 Y and 2 to 4 Bi, and corners with 3 to 6 Y and 2 to 3 Bi. Through its 6 O, each Bi shares a face with 0 to 1 Y, edges with 2 to 4 Y, and corners with 2 to 4 Y and 4 to 6 Bi (Bi–O–Bi 111 to 152°).", "Learned potentials relaxed some other structures of this formula and put them higher, and DFT didn't calculate them, so one may still be lower. The nearest are in space groups Fd-3m and C2/m, and are estimated to lie about 20 and 70 meV per atom higher.", "No moments survive from a start with parallel spins.", "The band gap is direct, at Γ.", "Spin–orbit coupling changes the gap by at most a third, and on average narrows the direct gaps by under a third of the least one, so the bands are taken not to be inverted by it. Its band edges weren't searched for again with spin–orbit coupling, so its gap with that may be too wide.", "In r²SCAN, a gap as narrow as this crystal's is often half the real one, or less."]}, "run_times": {"relaxation_and_ground_state": ["The learned potential PET-MAD, first guess at the structure, which DFT may not use (44 atoms): 15 s on 4 vCPUs (AMD EPYC).", "r²SCAN single point, 8 runs (44 atoms): from 11 s (18 k-points) to 54 s (64 k-points) on 16 vCPUs (Intel Xeon), summing to 3.9 min.", "r²SCAN relaxation, 2 runs (44 atoms, 10 steps): 44 s (24 k-points) and 2.3 min (72 k-points) on 16 vCPUs (Intel Xeon).", "r²SCAN single point with band energies, 2 runs (44 atoms, 36 k-points): 19 s (bands at 5 k-points) and 68 s (bands at 92 k-points) on 16 vCPUs (Intel Xeon).", "r²SCAN+SOC single point with band energies (44 atoms, 18 k-points, bands at 12 k-points): 78 s on 16 vCPUs (Intel Xeon).", "Together these used 2.6 vCPU-hours."]}}